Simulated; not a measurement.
{"conductor": "Pt2Si (space group I4/mmm)", "space_group": "I4/mmm (139)", "shape": "a free-standing (001) film with both faces ending in Si", "atoms_in_the_bare_cut's_repeat": "Pt4Si3", "nominal_thickness_nm_at_r²SCAN's_lattice": 0.7, "series": ["The (001) films of Pt2Si (space group I4/mmm) with both faces ending in Si", "Conductors' bare films of about 0.7 nm in thickness"], "about": "The ballistic conductance counts the channels that are open along the current, with the atoms at rest. It's the most that this perfect periodic structure could pass, with ideal contacts, and isn't a resistivity: a real line conducts far less once it's longer than a mean free path, and roughness can scatter its surface's states most.", "method": "Plane-wave PAW DFT in VASP, in r²SCAN, PBEsol, RPBE and PBEsol+SOC, at 450 eV, with the datasets Si and Pt, about 15 Å of vacuum and no dipole correction. The structure is r²SCAN's, and in PBEsol and RPBE it's scaled evenly to that method's own bulk volume, without being relaxed again. PBEsol+SOC adds spin–orbit coupling to PBEsol's converged potential, without further self-consistency. The self-consistent run, which gives the work function, has a Gaussian smearing of 0.06 eV, and k-points that span 60 Å or more. In its fixed potential we took the bands and their slopes at 240 k-points in r²SCAN, on a mesh that is 2 times as fine near the Fermi level. Our own script then continued each level linearly across its cell of that mesh, found the chemical potential at 300 K, and averaged the number of open channels over the electrons' energies. The bulk's values are calculated likewise, along the same direction. The nominal thickness is that of a layer that holds the conductor's atoms at the bulk's mean volume for an atom. The excess energy is at 0 K, over as much of the bulk crystal as its atoms make, with the rest as diamond Si. That is a lower bound, as the conductor may form a richer compound before it can stand beside that element. 1 fΩ m² is 10⁻¹⁵ Ω m², and one quantum is 77.5 µS.", "structure_found_by": "It's a flat cut through the crystal. It keeps r²SCAN's bulk lattice along its plane, in the shortest repeat. PBEsol relaxed all its atoms, both as cut and from a shaken start with no symmetry. The shaken one ended no lower, to within 4 meV, so r²SCAN then relaxed the other. Longer repeats and other packings weren't searched, so it needn't be the lowest form, and a real film might reconstruct or break up. r²SCAN's relaxation has 0.1 eV of smearing, and k-points that span 40 Å or more. With those it also tried a start with parallel moments and one with mixed signs. No moment of 0.1 μB stayed that lowers the cell by 3 meV, so the final runs start with no spin.", "tests": "Our sums gave free electrons' exact conductance within 1% in one, two and three dimensions, but they can miscount at a node or a small gap, usually upwards, unless the mesh there is very fine. Several metals' bulk conductances are within about 1% of those that a second code, our DFT code, gave by another method, and CoSi's and CuAl2's within 3%. A finer mesh moved most tested bulks' by at most about 1%. In seven films, of Cu, Ru, Mo, NiAl, MoP, CoSi and NbAs, a cutoff of 600 eV, 5 Å more vacuum, denser k-points or a finer mesh for the bands moved r²SCAN's conductance by at most 1.1%, its excess energy by 0.4% and its work function by 0.03 eV (0.7%). ", "lab_check": "The conductance hasn't been checked against measurements. The work functions missed our check, on 24 clean faces of ten elements, in films of 1.5 nm or more, against Derry, Kern and Worth's recommended values (as arXiv:1902.07811 quotes them). On average r²SCAN's were 0.28 eV (5.9%) off, PBEsol's 0.20 eV (4.2%) and RPBE's 0.41 eV (8.7%), mostly too low, where our mark was 5%. Their changes between faces were 38 to 43% off, against a mark of 35%, though about 89% had the right sign.", "results": {"r²SCAN": {"ballistic_conductance_along": {"[010]": {"in_quanta_of_2e2_over_h_per_nm_of_width": 5.76, "per_area_of_the_cross_section_per_fOhm_m2": 0.641, "the_bulk's_per_fOhm_m2": 0.497, "over_the_bulk's": 1.29, "quanta_with_the_chemical_potential_shifted_by_eV": {"-0.2": 5.56, "-0.1": 5.91, "+0.1": 5.6, "+0.2": 5.46}, "conductivity_over_the_bulk's_if_all_states_had_one_lifetime": 0.785}, "[110]": {"in_quanta_of_2e2_over_h_per_nm_of_width": 6.08, "per_area_of_the_cross_section_per_fOhm_m2": 0.677, "the_bulk's_per_fOhm_m2": 0.539, "over_the_bulk's": 1.26, "quanta_with_the_chemical_potential_shifted_by_eV": {"-0.2": 5.76, "-0.1": 6.01, "+0.1": 6.07, "+0.2": 6.06}, "conductivity_over_the_bulk's_if_all_states_had_one_lifetime": 0.785}}, "density_of_states_at_the_chemical_potential_per_eV_and_atom_of_the_conductor": 0.38, "the_bulk's_density_of_states": 0.236, "work_function_eV": 5.07, "excess_energy_eV_per_atom": 0.327, "excess_energy_per_nominal_surface_J_m2": 1.18}, "PBEsol": {"lengths_scaled_by": 0.9962, "ballistic_conductance_along": {"[010]": {"in_quanta_of_2e2_over_h_per_nm_of_width": 5.82, "per_area_of_the_cross_section_per_fOhm_m2": 0.651, "the_bulk's_per_fOhm_m2": 0.5, "over_the_bulk's": 1.3, "quanta_with_the_chemical_potential_shifted_by_eV": {"-0.2": 4.66, "-0.1": 6.19, "+0.1": 5.65, "+0.2": 5.51}, "conductivity_over_the_bulk's_if_all_states_had_one_lifetime": 0.768}, "[110]": {"in_quanta_of_2e2_over_h_per_nm_of_width": 6.14, "per_area_of_the_cross_section_per_fOhm_m2": 0.686, "the_bulk's_per_fOhm_m2": 0.541, "over_the_bulk's": 1.27, "quanta_with_the_chemical_potential_shifted_by_eV": {"-0.2": 4.96, "-0.1": 6.41, "+0.1": 6.1, "+0.2": 6.09}, "conductivity_over_the_bulk's_if_all_states_had_one_lifetime": 0.768}}, "density_of_states_at_the_chemical_potential_per_eV_and_atom_of_the_conductor": 0.42, "the_bulk's_density_of_states": 0.248, "work_function_eV": 4.96, "excess_energy_eV_per_atom": 0.332, "excess_energy_per_nominal_surface_J_m2": 1.2}, "RPBE": {"lengths_scaled_by": 1.0118, "ballistic_conductance_along": {"[010]": {"in_quanta_of_2e2_over_h_per_nm_of_width": 5.68, "per_area_of_the_cross_section_per_fOhm_m2": 0.626, "the_bulk's_per_fOhm_m2": 0.489, "over_the_bulk's": 1.28, "quanta_with_the_chemical_potential_shifted_by_eV": {"-0.2": 5.51, "-0.1": 5.74, "+0.1": 5.53, "+0.2": 5.42}, "conductivity_over_the_bulk's_if_all_states_had_one_lifetime": 0.79}, "[110]": {"in_quanta_of_2e2_over_h_per_nm_of_width": 6.06, "per_area_of_the_cross_section_per_fOhm_m2": 0.668, "the_bulk's_per_fOhm_m2": 0.533, "over_the_bulk's": 1.25, "quanta_with_the_chemical_potential_shifted_by_eV": {"-0.2": 5.59, "-0.1": 5.84, "+0.1": 6.09, "+0.2": 6.1}, "conductivity_over_the_bulk's_if_all_states_had_one_lifetime": 0.79}}, "density_of_states_at_the_chemical_potential_per_eV_and_atom_of_the_conductor": 0.416, "the_bulk's_density_of_states": 0.258, "work_function_eV": 4.86, "excess_energy_eV_per_atom": 0.25, "excess_energy_per_nominal_surface_J_m2": 0.88}, "PBEsol+SOC": {"lengths_scaled_by": 0.9962, "ballistic_conductance_along": {"[010]": {"in_quanta_of_2e2_over_h_per_nm_of_width": 5.41, "per_area_of_the_cross_section_per_fOhm_m2": 0.605, "the_bulk's_per_fOhm_m2": 0.48, "over_the_bulk's": 1.26, "quanta_with_the_chemical_potential_shifted_by_eV": {"-0.2": 4.44, "-0.1": 5.22, "+0.1": 5.31, "+0.2": 5.27}, "conductivity_over_the_bulk's_if_all_states_had_one_lifetime": 0.714}, "[110]": {"in_quanta_of_2e2_over_h_per_nm_of_width": 5.7, "per_area_of_the_cross_section_per_fOhm_m2": 0.638, "the_bulk's_per_fOhm_m2": 0.515, "over_the_bulk's": 1.24, "quanta_with_the_chemical_potential_shifted_by_eV": {"-0.2": 4.73, "-0.1": 5.39, "+0.1": 5.78, "+0.2": 5.86}, "conductivity_over_the_bulk's_if_all_states_had_one_lifetime": 0.714}}, "density_of_states_at_the_chemical_potential_per_eV_and_atom_of_the_conductor": 0.464, "the_bulk's_density_of_states": 0.263}}, "agreement_on_the_conductance_per_area": {"[010]": {"range_across_methods_as_percent_of_their_mean": 7, "it_is": "above the bulk's in every method"}, "[110]": {"range_across_methods_as_percent_of_their_mean": 7, "it_is": "above the bulk's in every method"}}, "inside_the_film": {"about": "In r²SCAN. The shares of the conductance along [010] weigh each state by its projections on the atoms' spheres, which favour d orbitals.", "layers": 5, "spacings_of_the_top_layers_in_the_bulk_and_here_A": [[1.49, 1.406], [1.49, 1.534], [1.49, 1.534]], "percent_of_the_conductance_by_layer_from_the_top": [["Si", 10.8], ["Pt2", 37.6], ["Si", 3.2], ["Pt2", 37.6], ["Si", 10.8]]}, "structure_in_r²SCAN": {"repeat_A": [[3.9467, 0.0, 0.0], [0.0, 3.9467, 0.0]], "currents'_directions": {"[010]": [1.0, 0.0, 0.0], "[110]": [0.707, -0.707, 0.0]}, "atoms_A": [["Si", 0.0, 0.0, 7.56], ["Pt", 0.0, 1.973, 8.966], ["Pt", 1.973, 0.0, 8.966], ["Si", 1.973, 1.973, 10.5], ["Pt", 1.973, 0.0, 12.034], ["Pt", 0.0, 1.973, 12.034], ["Si", 0.0, 0.0, 13.44]]}, "run_times": ["r²SCAN relaxation of a bulk crystal, in VASP, 4 runs (2 to 3 atoms): 14 to 104 s each on 16 vCPUs (AMD EPYC, Intel Xeon).", "r²SCAN bands of a bulk crystal, in VASP (3 atoms): 668 s on 32 vCPUs (AMD EPYC).", "PBEsol relaxation of a bulk crystal, in VASP, 4 runs (2 to 3 atoms): 5 to 35 s each on 16 vCPUs (AMD EPYC, Intel Xeon).", "PBEsol bands of a bulk crystal, in VASP (3 atoms): 210 s on 32 vCPUs (AMD EPYC).", "RPBE relaxation of a bulk crystal, in VASP, 4 runs (2 to 3 atoms): 10 to 112 s each on 16 vCPUs (AMD EPYC, Intel Xeon).", "RPBE bands of a bulk crystal, in VASP (3 atoms): 232 s on 32 vCPUs (Intel Xeon).", "PBEsol bands with spin–orbit coupling of a bulk crystal, in VASP (3 atoms): 2,504 s on 32 vCPUs (AMD EPYC).", "PBEsol relaxation of a film, in VASP, 2 runs (7 atoms): 69 to 306 s each on 16 vCPUs (AMD EPYC).", "r²SCAN relaxation of a film, in VASP (7 atoms): 171 s on 16 vCPUs (AMD EPYC).", "r²SCAN single point of a film, in VASP, 2 runs (7 atoms): 660 to 749 s each on 16 vCPUs (AMD EPYC, Intel Xeon).", "r²SCAN bands of a film, in VASP (7 atoms): 630 s on 16 vCPUs (AMD EPYC).", "r²SCAN single point of a bulk crystal, in VASP, 2 runs (2 to 3 atoms): 27 to 97 s each on 16 vCPUs (AMD EPYC).", "PBEsol bands of a film, in VASP (7 atoms): 461 s on 16 vCPUs (AMD EPYC).", "PBEsol single point of a bulk crystal, in VASP, 2 runs (2 to 3 atoms): 9 to 21 s each on 16 vCPUs (AMD EPYC, Intel Xeon).", "RPBE bands of a film, in VASP (7 atoms): 437 s on 16 vCPUs (AMD EPYC).", "RPBE single point of a bulk crystal, in VASP, 2 runs (2 to 3 atoms): 9 to 47 s each on 16 vCPUs (AMD EPYC, Intel Xeon).", "PBEsol bands with spin–orbit coupling of a film, in VASP (7 atoms): 1,461 s on 16 vCPUs (AMD EPYC)."]}